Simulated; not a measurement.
{"formula": "Hg3ZnS4", "space_group": "P-43m", "property": "Pockels effect", "method": {"name": "r²SCAN perturbation theory for χ⁽²⁾, the Raman tensors and the Born charges, and r²SCAN+rVV10 finite displacements for the vibrations at Γ, in a clamped cell at 0 K and at low optical frequency", "program": "The DFT code, with our own scripts for combining those by Veithen, Gonze and Ghosez's formula", "known_error": "The error of these figures isn't known, since our tests against measurement counted no such run."}, "notes": ["A direction in square brackets is a lattice vector's.", "The values leave out spin–orbit coupling."], "caution": "Some of these results are doubtful; see the notes after them.", "structure": {"cell": {"a": 5.757}, "sites": [["Hg", "3c", 0, 0.5, 0.5], ["Zn", "1a", 0, 0, 0], ["S", "4e", 0.2343, 0.2343, 0.2343]], "relaxed_in": "r²SCAN+rVV10", "starting_structure": "a calculated one from the Alexandria database"}, "values": {"largest_r_pm_per_V": null, "largest_n3r_pm_per_V": null, "largest_n3r_over_the_permittivity_along_the_field_pm_per_V": null}, "ground_state": {"method": "r²SCAN+rVV10", "program": "dft", "energy_above_hull_meV_per_atom": 42, "magnetic_order": "none"}, "notes_on_the_results": {"notes": ["This run failed a check, so its figures are only in these notes, as calculated, and aren't given as values. In r²SCAN+rVV10 the least direct gap is only 0.40 eV, under our limit of 0.7 eV, below which a response of third order depends strongly on the gap, and may not be converged.", "The electrons' response keeps r²SCAN's own gap, which is about 0.4 eV on its k-mesh, though a mesh can miss the band edges. The cell is clamped, as above its acoustic resonances, so the part that a piezoelectric strain adds is left out.", "r in pm/V, with its electrons' and its ions' parts in brackets, and x, y and z along a, b and c: r₄₁ = −13.4 (−4.98, −8.43), and symmetry gives the rest.", "The largest coefficient for any polarisation of the light and direction of the field is 15.5 pm/V, for light polarised along [111] and a field along [111]. The clamped permittivity along that field is 19.2.", "Of that coefficient, taken as positive, the electrons give +5.75 pm/V and the ions +9.73. The ions' largest parts come from the vibrations at 35 cm⁻¹ (+5.72 pm/V, with its kinetic energy 68% on Hg and 22% on Zn), 200 cm⁻¹ (+2.19 pm/V, with 76% on S and 18% on Zn) and 129 cm⁻¹ (+1.40 pm/V, with 49% on Hg, 37% on Zn and 14% on S).", "The electrons' refractive index n at low frequency is 2.951. A field E changes the refractive index n by −n³rE/2.", "The product n³r reaches 398 pm/V, for about the same light and field as r.", "The ratio of n³r to the clamped permittivity along the field reaches 20.7 pm/V, for about the same light and field as r.", "The remaining notes are on the crystal's structure and ground state.", "In r²SCAN+rVV10, a gap as narrow as this crystal's is often half the real one, or less."]}, "run_times": {"this_property": ["r²SCAN DFPT Raman tensors and χ⁽²⁾ with their ground state (8 atoms, 4×4×4 k-mesh, 9×9×9 k-mesh for the density and further k-points of its own for the field's response): 85 s on 16 vCPUs (AMD EPYC).", "r²SCAN+rVV10 finite-difference Γ-point phonons with their ground state (8 atoms, 256 k-points): 3.6 min on 4 vCPUs (Intel Xeon Platinum 8259CL).", "r²SCAN DFPT permittivity and Born charges with their ground state (8 atoms, 256 k-points, further k-points of its own for the field's response): 1.7 min on 4 vCPUs (AMD EPYC 7R13).", "Together these used 44 vCPU-minutes."]}}